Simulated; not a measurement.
{"formula": "Y8CAs3S3", "space_group": "R-3m", "property": "optical response and colour of a metal", "method": {"name": "r²SCAN", "program": "dft", "known_error": "In our tests on 21 metals, its reflectance near 633 nm missed the measured one by 4 percentage points in the median, but by 19 to 28 in copper, TiN and AuAl₂, and in an earlier test by 38 in VN."}, "notes": ["The spectrum is that of independent particles, without local fields or spin–orbit coupling. The free electrons' damping isn't calculated, but taken as 0.1 eV. The transitions between bands are smeared by 0.1 eV, and their lifetimes, which would smooth peaks and dips, are left out.", "A reflectance is a flat surface's at normal incidence, and the colour is that of its mirror reflection in daylight. They and ε are means over polarisations. The film is free-standing and has that mean ε, and the sunlight is AM1.5G. The sphere is far smaller than the wavelength, and a value for a range is a mean over photon energy. The dip is the lowest clear local minimum from 390 to 750 nm, and its place is only rough.", "The lowest plasmon is taken as the first energy at which ε₁ rises through zero with an ε₂ under 2, or under 5 if that zero is sharp. The strongest peak of energy loss can lie far higher. Over 8 eV ε₁ often grazes zero, so the plasmon can be many eV wide, and another zero could have counted. Its energy hasn't been tested against measurement."], "structure": {"cell": {"a": 7.921, "c": 19.541}, "sites": [["Y", "6c", 0, 0, 0.2504], ["Y", "18h", 0.153, 0.847, 0.0756], ["C", "3a", 0, 0, 0], ["As", "9d", 0.5, 0, 0.5], ["S", "9e", 0.5, 0, 0]], "relaxed_in": "r²SCAN", "starting_structure": "a calculated one from the Alexandria database"}, "values": {"unscreened_plasma_energy_of_free_electrons_eV": 3.16, "least_unscreened_plasma_energy_over_polarisations_eV": 2.96, "polarisation_of_plasmon_and_onset": "none, as they are those of the mean ε", "lowest_plasmon_eV": 16.53, "interband_onset_eV": null, "reflectance_percent": {"450 nm": 28, "550 nm": 25, "633 nm": 18, "650 nm": 17}, "permittivity_at_633_nm": {"ε1": 4.2, "ε2": 3.1}, "dip_in_reflectance": {"wavelength_nm": 660, "reflectance_percent": 17}, "interband_ε2": {"0.5 eV": 35, "0.75 eV": 13, "1 eV": 5.1, "1.25 eV": 5.0, "1.5 eV": 4.8, "2 eV": 3.1, "3 eV": 5.5, "5 eV": 7.2}, "colour_CIELAB": {"L*": 56, "a*": -5, "b*": -6, "C*": 8}, "sunlight_absorbed_by_an_opaque_piece_percent": 62, "daylight_through_a_10_nm_film_percent": 61, "width_of_hyperbolic_range_eV": 0.0, "absorption_of_a_small_sphere_in_water_um2_per_um3": {"400 to 700 nm": 12, "700 to 1350 nm": 19}, "mean_interband_ε2_from_800_to_2500_nm": 9.7}, "ground_state": {"method": "r²SCAN", "program": "dft", "energy_above_hull_meV_per_atom": 64, "magnetic_order": "none"}, "notes_on_the_results": {"notes": ["The free electrons' plasma energy is 3.16 eV (3.3 across c and 3.0 along c). The mean ε₁ first rises through zero at 1.52 eV, but with an ε₂ of 4.9 that is too damped to count as a plasmon. With such a loss a zero counts only if its width is under a fifth of its energy, and this one's width is more than that energy. The lowest zero that is sharp, or has little loss, is the plasmon at 16.53 eV.", "Up to 8 eV, the mean ε₂ of the transitions between bands has local peaks of 8.7 at 3.8 eV and 7.2 at 5.0 eV. It is already over 1 at 0.3 eV, the lowest energy that is looked at, so no onset is given. A clear window, in which it stays under 1 just above the plasmon, is looked for only where the plasmon lies under 5 eV.", "Between 0.5 and 5 eV, a small sphere of it in water absorbs with its most prominent peak at 1.20 eV, where its cross-section for each volume is 24 μm² per μm³ and ε is −3.2 + 5.0i for the polarisation that absorbs most. By 5 eV that cross-section has risen further, to 41. The sphere's plasmon needs ε₁ near −3.5 and a small ε₂.", "From 6.95 eV to 7.03 eV, ε₁ is negative for one polarisation and positive for another. But to count as hyperbolic it has to be larger in size than ε₂ in both, and no such range is 0.05 eV wide. Within that stretch it comes nearest at 6.98 eV, where ε is −0.16 + 6.7i across c and 0.19 + 6.9i along c."]}, "run_times": {"this_property": ["r²SCAN single point with independent-particle optics (15 atoms, 6×6×6 k-mesh, 218 bands, k·p interpolation between the k-points): 2.2 min on 4 vCPUs (Intel Xeon)."]}}